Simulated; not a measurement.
{"material": "amorphous SiO₂/largely crystalline HfO₂ with an oxide layer of W, at 3.6×10¹⁴ cations/cm²", "family": "thinner and thicker dipole layers between amorphous silica and largely crystalline hafnia", "design": {"dopant": "W", "codopant": null, "share": 50, "cations": 4}, "added_cations_1e14_per_cm2": {"W": 3.63}, "method": "Learned potentials made this structure. NEP89 quenched the two films, and PET-MAD relaxed them, and then, with every mass set to 25 u, melted the middle of the stack at 5000 K, held it at 3200 K for 4.5 ps, cooled it to 1400 K in 9 ps and then to 100 K, and relaxed it. r²SCAN at 500 eV (PAW, Γ point, dipole correction) then relaxed it for up to 12 steps, towards 0.12 eV/Å. Atoms tagged 0 stayed where the potentials put them, and those tagged 2 moved as one body. The undoped stacks' and crystalline oxides' values were calculated beforehand in the DFT code, with the same PAW files. A threshold shift is the vacuum step of a blank, which is the same stack with a layer of HfO₂, less this stack's. The blank's layer has as many cations as this one. What HSE06 adds to the blank is taken from a blank with eight. No cell was tested for whether bonds still join the silica to the hafnia.", "check_against_measurements": "At this dose the method failed its check. With La, Al and Y, mean shifts from the blank were 0.165 V off, where predicting no shift gives 0.166, though the three came out in the measured order. From the stack with no layer, which wasn't the check's zero, they were 0.05 V off. The measured values were interpolated or scaled from other doses, and the other elements and quantities are unchecked at this one. No measured shift was compared for W.", "limits": "There is no silicon channel, gate metal or fixed charge, and the layer was put at the interface by hand. The potentials have no explicit long-range electrostatics. PET-MAD's energies favour large dipoles more than r²SCAN's do, so it probably exaggerates differences between layers. The slab's free faces can set its gap. The melt's height is fixed by an assumed volume for each oxide, which the added thickness mostly repeats.", "note": "This is one small glass. Its step scatters from glass to glass by 0.6 to 1.2 V, depending on the layer, so only the mean of many is a prediction. A state's shares are as the DFT code divides it among the atoms, and another division would give other shares.", "zero_of_the_shifts": "The blank only adds HfO₂ to HfO₂, which should shift nothing, yet its vacuum step lies 0.21 ± 0.05 V from that of the stack with no layer, for an unknown cause. So the zero of these shifts is unsure by about that much, and those from the blank were mostly more negative than the measured ones. This layer's mean shift is negative from the blank and positive from the stack with no layer, so the calculation doesn't show which way it moves a threshold.", "threshold_shift_of_all_cells_V": {"mean": -0.189, "standard_error": 0.075, "cells": 126, "mean_from_the_stack_with_no_layer": 0.023}, "r2SCAN": {"vacuum_step_hafnia_less_silica_eV": -1.792, "slab_gap_eV": 3.179, "highest_filled_state_shares": {"O": 0.94, "Si": 0.01, "Hf": 0.04, "W": 0.01}, "lowest_empty_state_shares": {"O": 0.37, "Si": 0.0, "Hf": 0.07, "W": 0.56}, "threshold_shift_V": 0.249, "largest_force_left_eV_per_angstrom": 0.839, "dopants": {"W": {"effective_coordination_number": 4.95, "oxygen_bond_angstrom": 1.859, "share_of_its_oxygens_on_Si": 0.24, "share_of_its_oxygens_on_Hf": 0.62}}, "Si_O_Si_bridges": 42, "oxygens_on_one_Si": 12, "O_O_bonds": 0}, "structure_from_the_learned_potentials": {"cell_angstrom": [10.5, 10.5, 29.0], "elements": "O Si Si Si O O O Si O O O O O O O Si O O Si Si O O Si O O Si O O Si O Si O Si O Si O O O Si O O O O O Si Si O O O Si O O O O Si O O Si O O O O O Si O Si O Si Si Si O O O O O Hf O Hf O O Hf Hf Hf Hf Hf O O O Hf O O O O Hf O Hf O O O O O O O O O O O O O Hf O Hf Hf O Hf Hf O O O O Hf Hf O O O Hf O O Hf O Hf Hf Hf O O O Hf O O O O Hf O O W O O W O O O O W O O W O O O O", "tags": "1110101001101010110001001000111010000111111011110110101010000101001110101111211111112121212222212212122212221221222111112111222111222211221221211111111111111111", "positions_angstrom": [[3.156, 1.474, 13.824], [7.689, 9.472, 10.296], [4.394, 1.521, 12.81], [6.634, 8.382, 7.587], [3.305, 9.129, 13.991], [3.826, 2.789, 8.902], [9.096, 8.639, 10.324], [9.465, 2.589, 8.355], [0.504, 2.255, 7.891], [7.362, 7.442, 14.774], [3.31, 9.286, 11.34], [0.215, 10.23, 7.849], [7.363, 5.597, 16.344], [9.564, 5.928, 6.168], [7.76, 0.571, 10.586], [0.152, 10.073, 6.213], [1.734, 5.839, 12.883], [7.002, 3.251, 10.913], [8.408, 1.641, 5.918], [4.251, 2.934, 7.363], [5.741, 6.997, 7.589], [8.697, 2.172, 12.524], [5.97, 5.375, 7.51], [7.142, 5.053, 6.446], [6.67, 6.012, 11.322], [5.689, 0.572, 6.18], [8.088, 7.968, 7.044], [10.138, 7.206, 8.478], [1.763, 9.736, 11.004], [2.125, 4.206, 10.67], [6.242, 4.647, 10.54], [8.391, 1.663, 7.553], [3.551, 3.408, 10.417], [6.766, 9.087, 9.03], [2.854, 0.858, 6.226], [1.548, 0.157, 5.554], [4.211, 0.313, 5.51], [1.453, 0.574, 10.054], [10.346, 7.604, 10.012], [5.584, 2.404, 13.562], [4.658, 4.521, 10.8], [9.551, 8.751, 14.95], [0.094, 3.92, 12.28], [4.683, 4.481, 7.063], [8.834, 7.53, 14.101], [4.266, 9.116, 12.672], [5.197, 7.744, 12.816], [9.341, 2.445, 9.944], [3.076, 2.492, 6.301], [9.852, 2.958, 13.382], [0.136, 6.172, 10.799], [6.43, 4.784, 8.946], [8.241, 7.499, 12.613], [9.149, 4.119, 7.959], [6.666, 7.452, 12.098], [2.651, 0.53, 7.836], [6.684, 8.874, 11.374], [9.586, 7.378, 6.945], [9.504, 0.503, 5.52], [8.792, 3.213, 5.52], [6.974, 1.133, 5.33], [3.85, 2.164, 11.425], [6.045, 9.573, 6.675], [8.16, 2.096, 11.011], [5.433, 1.809, 7.217], [8.686, 4.574, 6.465], [1.184, 8.462, 10.206], [9.329, 9.111, 16.536], [1.029, 5.041, 11.592], [1.196, 0.878, 8.47], [0.266, 1.825, 14.044], [10.424, 8.464, 6.048], [7.576, 2.604, 15.986], [5.071, 0.052, 12.67], [1.327, 2.922, 19.95], [8.882, 4.347, 16.452], [10.101, 1.264, 21.855], [3.284, 8.866, 16.032], [6.46, 0.01, 18.172], [8.157, 4.689, 18.668], [8.212, 1.323, 18.033], [1.56, 0.385, 14.092], [10.213, 9.228, 19.603], [6.835, 8.944, 19.495], [6.601, 5.043, 23.244], [2.149, 7.039, 15.608], [4.853, 8.995, 23.608], [4.736, 7.975, 19.995], [4.853, 7.627, 22.138], [0.042, 5.657, 16.496], [3.097, 3.793, 21.658], [6.601, 6.511, 21.849], [10.105, 3.792, 21.661], [10.101, 5.042, 23.246], [3.099, 1.264, 21.852], [9.974, 3.757, 19.516], [4.848, 3.746, 23.608], [1.354, 8.992, 23.61], [9.968, 6.394, 14.099], [10.1, 6.512, 21.853], [1.329, 7.83, 19.943], [1.353, 3.745, 23.62], [1.35, 0.934, 23.67], [8.351, 0.938, 23.669], [6.351, 7.296, 18.346], [8.348, 6.19, 23.667], [6.608, 3.79, 21.66], [4.852, 0.936, 23.662], [4.862, 6.371, 16.604], [4.852, 2.377, 22.137], [6.609, 9.04, 21.655], [3.142, 3.661, 19.483], [1.35, 7.626, 22.135], [1.35, 6.188, 23.668], [8.352, 7.629, 22.136], [1.089, 6.628, 18.008], [8.307, 2.513, 20.022], [9.226, 0.189, 16.751], [2.669, 5.33, 18.417], [4.953, 4.967, 19.551], [10.101, 10.289, 23.241], [2.936, 9.337, 19.522], [3.74, 10.194, 17.724], [7.933, 8.454, 17.066], [3.103, 6.512, 21.853], [6.604, 10.292, 23.24], [10.103, 9.041, 21.654], [8.584, 10.402, 19.419], [6.644, 3.85, 19.564], [8.449, 7.934, 20.049], [1.35, 2.379, 22.144], [8.353, 2.381, 22.142], [3.1, 10.288, 23.24], [8.356, 3.746, 23.619], [4.588, 0.095, 19.932], [1.028, 9.999, 12.407], [3.1, 5.041, 23.244], [6.605, 1.263, 21.85], [3.493, 2.329, 18.023], [4.853, 6.189, 23.67], [8.355, 8.995, 23.611], [4.398, 6.556, 18.514], [3.1, 9.04, 21.653], [5.367, 8.695, 15.951], [5.847, 2.526, 15.406], [5.106, 1.166, 16.258], [4.849, 2.514, 20.045], [4.831, 1.11, 18.424], [9.658, 2.826, 17.708], [10.411, 8.427, 17.621], [5.011, 3.91, 15.908], [1.288, 10.412, 19.537], [1.184, 5.816, 14.696], [1.717, 10.018, 15.849], [6.361, 2.419, 18.165], [6.492, 7.29, 16.41], [9.3, 3.9, 14.572], [0.109, 5.553, 19.245], [1.733, 4.251, 15.058], [2.871, 7.907, 17.936]]}, "structure_after_r2SCAN": {"cell_angstrom": [10.5, 10.5, 29.0], "elements": "O Si Si Si O O O Si O O O O O O O Si O O Si Si O O Si O O Si O O Si O Si O Si O Si O O O Si O O O O O Si Si O O O Si O O O O Si O O Si O O O O O Si O Si O Si Si Si O O O O O Hf O Hf O O Hf Hf Hf Hf Hf O O O Hf O O O O Hf O Hf O O O O O O O O O O O O O Hf O Hf Hf O Hf Hf O O O O Hf Hf O O O Hf O O Hf O Hf Hf Hf O O O Hf O O O O Hf O O W O O W O O O O W O O W O O O O", "tags": "1110101001101010110001001000111010000111111011110110101010000101001110101111211111112121212222212212122212221221222111112111222111222211221221211111111111111111", "positions_angstrom": [[2.862, 1.397, 13.777], [7.621, 9.407, 10.339], [4.187, 1.476, 12.877], [6.634, 8.382, 7.587], [3.087, 9.066, 14.084], [3.826, 2.789, 8.902], [8.974, 8.478, 10.421], [9.465, 2.589, 8.355], [0.504, 2.255, 7.891], [7.114, 6.604, 14.988], [3.151, 9.284, 11.42], [0.215, 10.23, 7.849], [7.13, 5.119, 16.898], [9.564, 5.928, 6.168], [7.725, 0.512, 10.547], [0.152, 10.073, 6.213], [1.567, 5.726, 12.908], [6.939, 3.232, 10.907], [8.408, 1.641, 5.918], [4.251, 2.934, 7.363], [5.741, 6.997, 7.589], [8.583, 2.026, 12.472], [5.97, 5.375, 7.51], [7.142, 5.053, 6.446], [6.555, 6.012, 11.346], [5.689, 0.572, 6.18], [8.088, 7.968, 7.044], [10.138, 7.206, 8.478], [1.613, 9.703, 11.032], [2.029, 4.091, 10.723], [6.18, 4.636, 10.533], [8.391, 1.663, 7.553], [3.497, 3.367, 10.424], [6.766, 9.087, 9.03], [2.854, 0.858, 6.226], [1.548, 0.157, 5.554], [4.211, 0.313, 5.51], [1.396, 0.537, 10.06], [10.26, 7.509, 10.041], [5.266, 2.349, 13.78], [4.591, 4.498, 10.783], [9.115, 8.381, 15.204], [-0.041, 3.817, 12.376], [4.683, 4.481, 7.063], [8.488, 7.189, 14.289], [4.059, 9.093, 12.769], [4.988, 7.728, 12.83], [9.291, 2.436, 9.94], [3.076, 2.492, 6.301], [9.658, 2.8, 13.401], [0.028, 6.047, 10.796], [6.43, 4.784, 8.946], [7.885, 7.607, 12.873], [9.149, 4.119, 7.959], [6.449, 7.457, 12.119], [2.651, 0.53, 7.836], [6.516, 8.856, 11.355], [9.586, 7.378, 6.945], [9.504, 0.503, 5.52], [8.792, 3.213, 5.52], [6.974, 1.133, 5.33], [3.806, 2.135, 11.451], [6.045, 9.573, 6.675], [8.079, 2.048, 10.956], [5.433, 1.809, 7.217], [8.686, 4.574, 6.465], [1.074, 8.394, 10.27], [8.896, 8.736, 16.769], [0.898, 4.91, 11.615], [1.196, 0.878, 8.47], [0.044, 1.688, 14.134], [10.424, 8.464, 6.048], [7.181, 2.261, 16.137], [4.884, 0.009, 12.809], [0.779, 2.507, 20.158], [8.597, 3.932, 16.472], [9.549, 0.729, 22.071], [2.927, 8.605, 16.12], [6.016, -0.394, 18.321], [7.621, 4.435, 19.542], [7.728, 0.922, 18.272], [1.342, 0.236, 14.14], [9.741, 8.736, 19.827], [6.367, 8.563, 19.718], [6.049, 4.508, 23.459], [1.881, 6.827, 15.566], [4.301, 8.46, 23.824], [4.093, 7.369, 20.234], [4.301, 7.092, 22.354], [-0.266, 5.33, 16.463], [2.545, 3.258, 21.874], [6.049, 5.976, 22.065], [9.553, 3.257, 21.877], [9.549, 4.506, 23.462], [2.547, 0.728, 22.068], [9.374, 3.43, 19.788], [4.296, 3.211, 23.824], [0.802, 8.457, 23.825], [9.722, 6.168, 14.032], [9.548, 5.976, 22.069], [0.845, 7.321, 20.117], [0.801, 3.21, 23.836], [0.798, 0.399, 23.886], [7.799, 0.403, 23.885], [5.78, 7.034, 18.511], [7.796, 5.655, 23.883], [6.056, 3.255, 21.876], [4.3, 0.401, 23.878], [4.581, 5.81, 16.781], [4.3, 1.842, 22.353], [6.057, 8.505, 21.87], [2.584, 3.165, 19.639], [0.798, 7.091, 22.351], [0.798, 5.653, 23.883], [7.8, 7.094, 22.351], [0.649, 6.197, 18.108], [7.776, 1.968, 20.206], [8.811, -0.186, 17.02], [2.175, 4.858, 18.57], [4.396, 4.46, 19.731], [9.549, 9.754, 23.457], [2.481, 8.79, 19.719], [3.306, 9.731, 17.915], [7.502, 8.044, 17.231], [2.551, 5.977, 22.069], [6.052, 9.757, 23.455], [9.551, 8.506, 21.87], [8.101, 9.911, 19.605], [6.104, 3.385, 19.832], [7.908, 7.474, 20.271], [0.798, 1.844, 22.36], [7.801, 1.846, 22.358], [2.548, 9.753, 23.455], [7.804, 3.211, 23.835], [4.213, -0.467, 20.103], [0.823, 9.949, 12.414], [2.548, 4.506, 23.46], [6.053, 0.728, 22.066], [3.002, 1.83, 18.19], [4.301, 5.653, 23.886], [7.803, 8.46, 23.827], [3.926, 6.063, 18.654], [2.548, 8.505, 21.868], [5.03, 8.146, 15.977], [5.427, 2.154, 15.636], [4.685, 0.711, 16.374], [4.286, 1.962, 20.247], [4.377, 0.655, 18.621], [9.071, 2.574, 17.944], [9.983, 8.031, 17.823], [4.567, 3.448, 16.288], [0.832, 9.89, 19.81], [0.915, 5.596, 14.679], [1.408, 9.786, 15.885], [5.848, 2.003, 18.339], [6.13, 6.804, 16.593], [8.94, 3.668, 14.561], [-0.418, 5.132, 19.247], [1.509, 4.045, 15.028], [2.445, 7.451, 18.034]]}, "run_times": ["melt and quench of 2 cells with the learned potential PET-MAD, 64 runs (160 atoms): 2,167 to 4,503 s each on 4 vCPUs (AMD EPYC, Intel Xeon).", "r²SCAN relaxation, 128 runs (160 atoms): 120 to 863 s each on 16 vCPUs (AMD EPYC, Intel Xeon).", "HSE06 single point, 4 runs (160 atoms): 440 to 1,287 s each on 16 vCPUs (AMD EPYC, Intel Xeon)."]}